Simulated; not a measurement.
{"formula": "ZrCoRuGa", "space_group": "F-43m", "property": "relaxed structure and formation energy", "method": {"name": "r²SCAN", "program": "dft", "known_error": "On magnetic metals in our tests, it missed measured formation enthalpies by 0.08 eV per atom and volumes by 2% on average. Its competing phases and elements may have used any of our builds. Put on one zero, their energies agreed within 0.13 meV per atom in nine of ten, but about one magnetic run in fifty ended in another state."}, "notes": ["A learned potential took the relaxation's first steps, and DFT finished it. No distortion of lower symmetry was looked for, except any that an order of spins or orbitals brings, so the crystal may be unstable against one.", "The hull is built from a list of measured and predicted phases of these elements, in the same method. Most of those were relaxed by a learned potential and then loosely by DFT, which in a few left the potential's cell as it was.", "In our tests the cohesive energies of 22 transition metals missed by 0.4 eV per atom on average, and a compound carries its elements' errors in proportion.", "Our list of phases has no other structure of this formula, so none was compared.", "r²SCAN puts the magnetic metals Cr, Fe and Co too low in energy beside many of their compounds, so one that has been made can seem unstable, most of all where that element is among its competing phases. In our tests, the formation energies of CoSb, Co₂P, Zr₂Co, HfCo₂, FeGe, FeSi and Cr₃Si lay about 0.1 to 0.2 eV per atom above measured ones, but those of Pt's alloys with Cr or Fe (CrPt₃, FePt, FePt₃ and Fe₃Pt) lay about as far below."], "caution": "Some of these results are doubtful; see the notes after them.", "structure": {"cell": {"a": 6.153}, "sites": [["Zr", "4a", 0, 0, 0], ["Co", "4c", 0.25, 0.25, 0.25], ["Ru", "4d", 0.75, 0.75, 0.75], ["Ga", "4b", 0.5, 0.5, 0.5]], "relaxed_in": "r²SCAN", "before_relaxation": {"source": "a calculated one from the Open Quantum Materials Database", "space_group": "F-43m", "cell": {"a": 6.198}, "sites": [["Zr", "4a", 0, 0, 0], ["Co", "4c", 0.25, 0.25, 0.25], ["Ru", "4d", 0.75, 0.75, 0.75], ["Ga", "4b", 0.5, 0.5, 0.5]]}}, "values": {"formation_energy_eV_per_atom": -0.498, "energy_above_hull_meV_per_atom": 34, "cohesive_energy_eV_per_atom": 5.39, "band_gap_eV": 0.0, "states_at_fermi_level_per_eV_per_atom": 0.06, "unenhanced_sommerfeld_coefficient_mJ_per_K2_per_mol_of_atoms": 0.14, "density_g_per_cm3": 9.15, "volume_Å3_per_atom": 14.56, "magnetic_order": "antiferromagnetic", "kind_of_order_is_decided_in_this_method": true, "net_moment_μB_per_formula_unit": 0.0, "dimensions_of_bonding": 3, "is_polar": false, "nearest_neighbours_Å": {"Co–Ga": 2.66, "Zr–Co": 2.66, "Zr–Ru": 2.66}, "neighbours": {"Zr": "4 Co at 2.66 Å, 4 Ru at 2.66 Å and 6 Ga at 3.08 Å", "Co": "4 Ga at 2.66 Å, 4 Zr at 2.66 Å and 6 Ru at 3.08 Å", "Ru": "4 Zr at 2.66 Å, 4 Ga at 2.66 Å and 6 Co at 3.08 Å", "Ga": "4 Co at 2.66 Å, 4 Ru at 2.66 Å and 6 Zr at 3.08 Å"}, "lowest_mixture_of_other_formulas": [{"formula": "ZrRuGa", "space_group": "P-62m", "share_of_atoms": 0.75, "formation_energy_eV_per_atom": -0.709, "structure_is_by_analogy": true}, {"formula": "Co", "share_of_atoms": 0.25}], "energy_above_that_mixture_meV_per_atom": 34}, "notes_on_the_results": {"notes": ["The states at the Fermi level are averaged over about 0.1 eV. Its bands overlap so little that this average may be what gives it most of them, so they and the Sommerfeld coefficient are only rough.", "The formation energy is relative to ω-Zr (lower in r²SCAN than its usual form), ferromagnetic fcc Co (lower in r²SCAN than its usual form), hcp Ru and α-Ga.", "Only some starts reach its moments, and DFT often gives such a metal moments that the real one lacks, so this one's may not be real.", "It has no gap, as the valence and conduction bands overlap, by at least 0.13 eV."]}, "run_times": {"relaxation_and_ground_state": ["The learned potential PET-OMat, first guess at the structure, which DFT may not use (4 atoms): 11 s on 4 vCPUs (AMD EPYC).", "r²SCAN single point, 7 runs: from 5 s (4 atoms, 6×6×6 k-mesh, spin-polarised) to 17 s (8 atoms, 256 k-points, spin-polarised, light settings) on 4 vCPUs, summing to 60 s.", "r²SCAN single point (8 atoms, 2,048 k-points, spin-polarised): 27 s on 16 vCPUs (AMD EPYC).", "r²SCAN relaxation, 5 runs (4 atoms, 4 steps): from 8 s to 15 s (both of those: 9×9×9 k-mesh, spin-polarised) on 4 vCPUs, summing to 62 s.", "r²SCAN relaxation, 7 runs (spin-polarised): from 14 s (4 atoms, 15×15×15 k-mesh, 4 steps) to 18 s (4 atoms, 16×16×16 k-mesh, 4 steps) on 16 vCPUs (AMD EPYC), summing to 1.8 min.", "r²SCAN single point with band energies, 3 runs (8 atoms, 2,048 k-points, spin-polarised): from 40 s (bands at 14 k-points) to 78 s (bands at 664 k-points) on 16 vCPUs (AMD EPYC), summing to 3.0 min.", "Together these used 92 vCPU-minutes."]}}